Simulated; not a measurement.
{"film": "amorphous HfSiO₄", "guest": "Co", "method": "Plane-wave PAW DFT in our DFT code, at Γ, in fixed periodic cells with one added atom of the guest. Many starts were proposed by a learned potential, and r²SCAN found every structure here, with a cutoff of 330 eV, coarse grids and a held total spin. Energies are single points at those structures, with a free spin and the program's search for lower electronic states, in r²SCAN, r²SCAN+rVV10 and PBEsol at 570 eV, and in HSE06 and DD-PBE0 at 510 eV. (The cutoffs are smooth, and the program's warnings quote their upper ends, 10% higher.) Another method may prefer another site, spin or path than r²SCAN's. DD-PBE0 is PBE0 with 1/ε∞ of exact exchange, here 0.33. A full shell with a wide gap was tested for a magnetic state only in r²SCAN. There is no spin–orbit coupling, and no thermal or zero-point term. A cell's highest filled and lowest empty Kohn–Sham levels are given where they lie at the guest, shifted for its images, which can put them outside the gap.", "cells": "The film is modelled by 6 periodic cells, with no surface, which were chosen from 8 for a low energy, a wide gap and few dangling bonds. First the learned potential PET-MAD-S 1.6 quenched them from the melt at a median rate of about 70 K/ps, with springs to keep hot anions from pairing. r²SCAN, in an earlier build of our DFT code, then aged each by keeping whichever of over 100 local disturbances lowered it, and r²SCAN+rVV10 relaxed it to zero stress. This record uses 3 of them.", "check_against_measurements": "We found no measured energy of solution or charge level to check these against. Ten ions' bonds in silica, two silicate glasses and As₂Se₃ were a mean of 3.7% from those in X-ray absorption, and mostly too long, which missed our mark of 3%. The measured ions have compensating charges nearby, which these lack, and six are in a glass of another composition.", "known_errors": "Cells scatter by a median 0.14 eV, and in 10 trials another seed's first search moved the stablest energy by a mean of 0.15 eV (each about 6% of a typical one), and at worst by 0.65 eV. In cells four times as large, 9 energies at charge +1 moved by a mean of 0.02 eV (about 1%), 16 at +2 by 0.10 eV (2%), and 10 at higher charges by 0.25 eV (5%), and at worst by 0.53 eV. About a tenth of charged sites have a potential that is centred away from the guest, and can be further off. VASP's r²SCAN, at the same structures, differed from 21 energies of solution by a mean of 0.04 eV (1.5%). A search twice as hard found a site over 0.1 eV lower for 16 of 81 charges, and ended that much higher for 3. Real films have rarer and deeper sites, and other defects, than a few small cells do, and their density may differ.", "film_alone": {"atoms_in_a_cell": {"Hf": 18, "O": 72, "Si": 18}, "density_g_per_cm3": 5.52, "r²SCAN_permittivity_at_Γ_as_a_median_of_three_cells": {"static": 8.7, "optical": 3.03}, "gap_at_Γ_eV": {"r²SCAN": 4.81, "r²SCAN+rVV10": 4.77, "PBEsol": 4.25, "HSE06": 5.96, "DD-PBE0": 7.52}}, "definitions": "An energy of solution is that of moving one atom from its own crystal (ferromagnetic hcp Co, relaxed in each semilocal method on a dense mesh), or from the vacuum, to the lowest site found in a cell. Any electrons go to or from the middle of that method's gap. A real contact sets another Fermi level, and each eV higher adds the charge × 1 eV, so a negative energy needn't mean that the metal dissolves. A charge is the whole cell's, and needn't be the guest's oxidation state. Its images are corrected by Kumagai and Oba's scheme. Charges from −1 to +3 were tried. A learned potential relaxed over 100 starts in a cell, in its voids and its bonds, and at each charge r²SCAN relaxed the lowest few and some others. In cell 1 r²SCAN also started from low sites found there for Hf, Mg and Ir. In cell 2 r²SCAN also started from low sites found there for Al, Pt and Fe. In cell 3 r²SCAN also started from low sites found there for Ge, Mg and Ta. The guest replaces no atom, so a slow reaction with the film could end lower. A charge has values only if r²SCAN leaves no loose electron, hole or spin in the film in at least half of the cells, though the film's own bonds may take up or give a pair of electrons. A level under 0 or over the gap lies in a band. Two of the film's atoms count as bonded up to 0.33 Å over their covalent radii's sum, unless both are Si, Ge, B or P and they share two or more N, O or C neighbours. A bond is listed as broken or made only if their distance also changes by over 0.5 Å, and a metal's contacts with metals, Si or Ge aren't listed.", "stablest_charge_at_mid-gap": {"r²SCAN": "+2", "r²SCAN+rVV10": "+2", "PBEsol": "+1", "HSE06": "+2", "DD-PBE0": "+2"}, "its_mean_energy_of_solution_eV": {"from_its_crystal": {"r²SCAN": 0.93, "r²SCAN+rVV10": 0.84, "PBEsol": 2.07}, "from_the_free_atom": {"r²SCAN": -3.69, "r²SCAN+rVV10": -4.05, "PBEsol": -3.75, "HSE06": -3.72, "DD-PBE0": -3.97}}, "references'_moments_μB": {"the_free_atom": 3.0, "an_atom_of_its_crystal": {"r²SCAN": 1.8, "r²SCAN+rVV10": 1.7, "PBEsol": 1.6}}, "mean_charge_levels_over_the_valence_edge_eV": {"r²SCAN": {"+3/+2": 0.48, "+2/+1": 2.57, "+1/−1": 3.68}, "r²SCAN+rVV10": {"+3/+2": 0.48, "+2/+1": 2.56, "+1/−1": 3.66}, "PBEsol": {"+3/+2": 0.64, "+2/+1": 1.99, "+1/0": 3.03, "0/−1": 3.12}, "HSE06": {"+3/+2": 0.9, "+2/+1": 3.64, "+1/−1": 4.72}, "DD-PBE0": {"+3/+2": 1.65, "+2/+1": 4.71, "+1/0": 5.71, "0/−1": 5.76}}, "methods_agree_on": {"the_stablest_charge": false, "the_sign_from_its_crystal": true, "the_sign_from_the_free_atom": true}, "by_charge": {"−1": {"mean_from_its_crystal_eV": {"r²SCAN": 3.66, "r²SCAN+rVV10": 3.58, "PBEsol": 3.98}, "mean_from_the_free_atom_eV": {"r²SCAN+rVV10": -1.32, "PBEsol": -1.84, "HSE06": 0.42, "DD-PBE0": 0.92}, "r²SCAN_lowest_sites": {"cell 2": {"from_its_crystal_eV": 3.67, "charge_correction_in_that_eV": 0.13, "film's_bonds_changed": {"broken": {"Hf–O": 1}}, "neighbours_Å": "O 1.83, O 1.92, Hf 2.46, Hf 2.49, Hf 2.83", "guest's_Bader_charge_e": 0.07, "cell's_moment_μB": 0, "highest_filled_level": {"over_the_film's_valence_edge_eV": 3.29, "share_on_the_guest": 0.84}}, "cell 3": {"from_its_crystal_eV": 3.57, "charge_correction_in_that_eV": 0.13, "film's_bonds_changed": {"broken": {"Si–O": 1}, "made": {"Hf–O": 2}}, "neighbours_Å": "O 1.95, Si 2.25, O 2.35", "guest's_Bader_charge_e": 0.41, "cell's_moment_μB": 2.0, "guest's_Hirshfeld_moment_μB": 1.95, "highest_filled_level": {"over_the_film's_valence_edge_eV": 2.85, "share_on_the_guest": 0.86}, "lowest_empty_level": {"over_the_film's_valence_edge_eV": 5.06, "share_on_the_guest": 0.62}}}}, "0": {"mean_from_its_crystal_eV": {"r²SCAN": 2.39, "r²SCAN+rVV10": 2.32, "PBEsol": 2.98}, "mean_from_the_free_atom_eV": {"r²SCAN": -2.24, "r²SCAN+rVV10": -2.57, "PBEsol": -2.84, "HSE06": -1.32, "DD-PBE0": -1.08}, "r²SCAN_lowest_sites": {"cell 1": {"film's_bonds_changed": "none", "neighbours_Å": "O 1.79, O 1.83", "guest's_Bader_charge_e": 0.37, "cell's_moment_μB": 1.0, "guest's_Hirshfeld_moment_μB": 1.28, "highest_filled_level": {"over_the_film's_valence_edge_eV": 2.77, "share_on_the_guest": 0.84}, "atoms_within_3.6_Å_of_the_guest_xyz": "O 0.47 0.98 1.42; O -0.43 -0.82 -1.57; Hf -0.70 1.15 -2.13; Hf -0.75 2.53 0.80; O 1.24 1.58 -2.30; O -1.89 2.34 -0.79; Si 0.53 0.65 3.00; Si 0.24 -2.11 -2.31; O 1.49 -2.62 -1.46; O -3.12 -1.45 -0.47; O -0.82 -0.07 3.46"}, "cell 2": {"from_its_crystal_eV": 2.26, "film's_bonds_changed": {"broken": {"Hf–O": 3}, "made": {"Hf–O": 1}}, "neighbours_Å": "O 1.94, O 2.01, O 2.29, Hf 2.54", "guest's_Bader_charge_e": 0.44, "cell's_moment_μB": 1.0, "guest's_Hirshfeld_moment_μB": 1.39, "highest_filled_level": {"over_the_film's_valence_edge_eV": 2.6, "share_on_the_guest": 0.88}, "lowest_empty_level": {"over_the_film's_valence_edge_eV": 4.36, "share_on_the_guest": 0.32}, "atoms_within_3.6_Å_of_the_guest_xyz": "O 0.72 -1.42 1.11; O -0.60 1.32 -1.40; O -0.18 1.47 1.75; Hf -1.35 -0.60 -2.07; O -2.41 0.81 0.64; Hf 0.82 -2.66 -0.50; Si -1.76 1.06 2.10; O 2.50 -1.70 -1.10; O -0.43 -2.25 -2.43; O -2.84 -1.38 -1.17; Si -1.12 2.83 -1.53; O -1.95 -0.31 2.91"}, "cell 3": {"from_its_crystal_eV": 2.44, "film's_bonds_changed": {"broken": {"Hf–O": 1, "Si–O": 1}, "made": {"Si–O": 1}}, "neighbours_Å": "O 2.03, O 2.17, O 2.42, Hf 2.75", "guest's_Bader_charge_e": 0.42, "cell's_moment_μB": 3.0, "guest's_Hirshfeld_moment_μB": 2.51, "highest_filled_level": {"over_the_film's_valence_edge_eV": 3.02, "share_on_the_guest": 0.48}, "lowest_empty_level": {"over_the_film's_valence_edge_eV": 4.44, "share_on_the_guest": 0.48}, "atoms_within_3.6_Å_of_the_guest_xyz": "O -0.33 1.49 1.34; O 0.90 -1.68 1.03; O -1.65 -1.26 1.23; Hf -2.09 -1.42 -1.08; Si -0.52 -2.42 1.24; O 2.31 1.86 0.14; O -3.03 0.89 0.58; O -1.76 2.50 -1.01; Hf 1.26 2.65 1.58; O -0.90 -3.25 -0.09; O -2.78 0.34 -2.07; Si -3.05 1.55 -0.92; O -1.26 -1.67 -2.91"}}}, "+1": {"mean_from_its_crystal_eV": {"r²SCAN": 1.1, "r²SCAN+rVV10": 1.02, "PBEsol": 2.07}, "mean_from_the_free_atom_eV": {"r²SCAN": -3.53, "r²SCAN+rVV10": -3.87, "PBEsol": -3.75, "HSE06": -3.06, "DD-PBE0": -3.03}, "r²SCAN_lowest_sites": {"cell 1": {"charge_correction_in_that_eV": 0.2, "film's_bonds_changed": {"broken": {"Hf–O": 2}, "made": {"Hf–O": 3}}, "neighbours_Å": "O 2.02, O 2.07, O 2.14, O 2.50", "guest's_Bader_charge_e": 0.84, "cell's_moment_μB": 2.0, "guest's_Hirshfeld_moment_μB": 1.92, "highest_filled_level": {"over_the_film's_valence_edge_eV": 3.5, "share_on_the_guest": 0.92}}, "cell 2": {"from_its_crystal_eV": 1.14, "charge_correction_in_that_eV": 0.19, "film's_bonds_changed": "none", "neighbours_Å": "O 1.91, O 1.95, O 2.13", "guest's_Bader_charge_e": 0.84, "cell's_moment_μB": 2.0, "guest's_Hirshfeld_moment_μB": 1.96, "highest_filled_level": {"over_the_film's_valence_edge_eV": 2.08, "share_on_the_guest": 0.86}, "lowest_empty_level": {"over_the_film's_valence_edge_eV": 4.27, "share_on_the_guest": 0.53}}, "cell 3": {"from_its_crystal_eV": 1.07, "charge_correction_in_that_eV": 0.22, "film's_bonds_changed": "none", "neighbours_Å": "O 1.95, O 2.04, O 2.08", "guest's_Bader_charge_e": 0.82, "cell's_moment_μB": 2.0, "guest's_Hirshfeld_moment_μB": 1.96, "highest_filled_level": {"over_the_film's_valence_edge_eV": 3.0, "share_on_the_guest": 0.9}, "atoms_within_3.6_Å_of_the_guest_xyz": "O 0.86 -0.07 -1.75; O 0.35 1.10 1.69; O -1.11 -1.48 0.97; Si 2.49 -0.27 -1.57; O 3.03 0.70 -0.39; Si -2.37 -1.23 1.97; Si 1.27 0.78 3.00; Hf -0.08 0.98 -3.27; O 2.83 -1.82 -1.23"}}}, "+2": {"mean_from_its_crystal_eV": {"r²SCAN": 0.93, "r²SCAN+rVV10": 0.84, "PBEsol": 2.2}, "mean_from_the_free_atom_eV": {"r²SCAN": -3.69, "r²SCAN+rVV10": -4.05, "PBEsol": -3.62, "HSE06": -3.72, "DD-PBE0": -3.97}, "r²SCAN_lowest_sites": {"cell 1": {"charge_correction_in_that_eV": 0.79, "film's_bonds_changed": {"broken": {"Hf–O": 2}, "made": {"Hf–O": 3}}, "neighbours_Å": "O 1.93, O 1.96, O 2.14, O 2.28", "guest's_Bader_charge_e": 1.41, "cell's_moment_μB": 3.0, "guest's_Hirshfeld_moment_μB": 2.71, "highest_filled_level": {"over_the_film's_valence_edge_eV": -0.11, "share_on_the_guest": 0.74}, "lowest_empty_level": {"over_the_film's_valence_edge_eV": 2.06, "share_on_the_guest": 0.91}, "atoms_within_3.6_Å_of_the_guest_xyz": "O 1.35 -1.35 -0.32; O 0.29 1.82 -0.67; O -0.27 0.34 2.09; O -0.68 -0.56 -2.10; Si 2.75 -0.65 -1.08; O 2.17 0.50 -2.12; Si -0.28 3.17 0.06; Si -1.34 1.64 2.46; Si -2.01 0.36 -2.57; O -3.00 0.31 -1.31; Si 0.97 -0.16 3.14; O -0.40 -2.88 1.54; O -0.69 2.83 1.58; O 3.32 -0.12 0.43; O 1.89 -1.36 2.48; Hf 1.53 -2.94 1.05; Hf 0.81 1.94 -2.79; O -1.36 1.82 -2.69"}, "cell 2": {"from_its_crystal_eV": 1.25, "charge_correction_in_that_eV": 0.64, "film's_bonds_changed": {"broken": {"Hf–O": 3}, "made": {"Hf–O": 2}}, "neighbours_Å": "O 2.01, O 2.04, O 2.10, O 2.37", "guest's_Bader_charge_e": 1.41, "cell's_moment_μB": 3.0, "guest's_Hirshfeld_moment_μB": 2.72, "highest_filled_level": {"over_the_film's_valence_edge_eV": -0.16, "share_on_the_guest": 0.82}, "lowest_empty_level": {"over_the_film's_valence_edge_eV": 2.15, "share_on_the_guest": 0.9}, "atoms_within_3.6_Å_of_the_guest_xyz": "O -1.66 -0.67 0.92; O -1.21 1.46 -0.73; O 1.62 0.93 -0.95; O 1.48 -1.22 1.39; O -0.24 0.08 -2.69; Si -1.47 1.15 -2.32; O -1.35 -2.35 -1.47; Hf -3.01 0.94 0.17; Si 2.80 1.71 -0.09; O 3.10 0.82 1.24; Si 0.99 -2.71 1.90; Si 3.07 -0.73 1.62"}, "cell 3": {"from_its_crystal_eV": 0.86, "charge_correction_in_that_eV": 0.79, "film's_bonds_changed": "none", "neighbours_Å": "O 2.00, O 2.04, O 2.05, O 2.06", "guest's_Bader_charge_e": 1.37, "cell's_moment_μB": 3.0, "guest's_Hirshfeld_moment_μB": 2.67, "highest_filled_level": {"over_the_film's_valence_edge_eV": 0.17, "share_on_the_guest": 0.84}, "lowest_empty_level": {"over_the_film's_valence_edge_eV": 2.33, "share_on_the_guest": 0.9}, "atoms_within_3.6_Å_of_the_guest_xyz": "O -0.36 1.23 -1.53; O -1.59 -1.27 -0.14; O 0.78 -1.36 -1.32; O 1.06 1.59 0.75; O 0.39 -2.07 2.09; Hf 0.11 3.00 -0.48; Hf -0.79 -2.61 -1.57; Hf 0.26 0.21 -3.13; O -2.90 0.69 1.05; Si -3.08 -0.70 0.25; O 2.20 0.50 -2.37; Si 2.67 1.59 1.17; O 3.06 0.06 1.58; O -1.38 -1.07 -3.14"}}}, "+3": {"mean_from_its_crystal_eV": {"r²SCAN": 2.86, "r²SCAN+rVV10": 2.75, "PBEsol": 3.69}, "mean_from_the_free_atom_eV": {"r²SCAN+rVV10": -2.14, "PBEsol": -2.13, "HSE06": -1.64, "DD-PBE0": -1.86}, "r²SCAN_lowest_sites": {"cell 1": {"charge_correction_in_that_eV": 1.26, "film's_bonds_changed": {"broken": {"Hf–O": 4}, "made": {"Hf–O": 5}}, "neighbours_Å": "O 1.76, O 1.88, O 1.90, O 2.13, O 2.22", "guest's_Bader_charge_e": 1.64, "cell's_moment_μB": 4.0, "guest's_Hirshfeld_moment_μB": 3.0, "lowest_empty_level": {"over_the_film's_valence_edge_eV": 0.38, "share_on_the_guest": 0.79}}, "cell 2": {"from_its_crystal_eV": 2.98, "charge_correction_in_that_eV": 1.14, "film's_bonds_changed": {"broken": {"Hf–O": 6, "Si–O": 4}, "made": {"Hf–O": 7, "Si–O": 4}}, "neighbours_Å": "O 1.80, O 1.86, O 1.90, O 1.92", "guest's_Bader_charge_e": 1.71, "cell's_moment_μB": 4.0, "guest's_Hirshfeld_moment_μB": 3.04, "highest_filled_level": {"over_the_film's_valence_edge_eV": -0.47, "share_on_the_guest": 0.66}, "lowest_empty_level": {"over_the_film's_valence_edge_eV": 0.58, "share_on_the_guest": 0.74}, "atoms_within_3.6_Å_of_the_guest_xyz": "O 0.21 -1.46 -1.04; O 1.59 0.39 0.90; O -0.47 1.55 -0.98; O -1.24 0.06 1.47; O -2.21 -2.07 0.14; Si -1.16 1.34 2.51; O -0.53 2.56 1.73; Si 1.12 -2.71 -1.45; O 2.22 1.92 -1.68; Hf 3.17 1.26 -0.04; Hf -3.22 -0.62 1.07; O -3.32 1.11 0.02; Hf 0.46 2.31 -2.62; Hf -2.31 2.63 -0.81"}, "cell 3": {"from_its_crystal_eV": 3.41, "charge_correction_in_that_eV": 1.75, "film's_bonds_changed": {"made": {"Hf–O": 1}}, "neighbours_Å": "O 1.82, O 1.98, O 2.01, O 2.05, O 2.28", "guest's_Bader_charge_e": 1.71, "cell's_moment_μB": 4.0, "guest's_Hirshfeld_moment_μB": 3.07, "lowest_empty_level": {"over_the_film's_valence_edge_eV": -0.1, "share_on_the_guest": 0.78}}}}}, "doubts": ["Some of these results are doubtful; see the notes after them."], "notes_on_the_results": {"doubts": ["At charge −1 in cell 2, the state in HSE06 and DD-PBE0 has opposite spins on different atoms, but the structure was found without spin.", "At charge −1, the cells' sites rank quite differently in PBEsol, HSE06 and DD-PBE0 than in r²SCAN, so the mean there is probably too high, and its levels unsure.", "At charge 0 in cell 3, the film ends 0.25 eV lower in r²SCAN once the guest is taken out again, and that gain isn't counted.", "At charge 0, the cells' sites rank quite differently in PBEsol than in r²SCAN, so the mean there is probably too high, and its levels unsure.", "At charge +3 in cell 1, the state in PBEsol has a moment of about 2 μB, but the structure was found with 4."]}, "run_times": ["the guest's starting places, by geometry alone, 3 runs: 8 to 9 s each on 4 vCPUs (AMD EPYC).", "relaxations with a learned potential, and not DFT, 30 runs (109 atoms): 3 to 23 s each on one shared H100.", "relaxations at each charge, in r²SCAN at the searches' cutoff, in our DFT code, 3 runs (109 atoms): 5,657 to 16,436 s each on 16 vCPUs (AMD EPYC, Intel Xeon).", "relaxations at each charge, in r²SCAN at the searches' cutoff, in our DFT code, 16 runs (109 atoms): 863 to 3,991 s each on 4 vCPUs (AMD EPYC, AMD EPYC 9755, Intel Xeon).", "single points in r²SCAN, then r²SCAN+rVV10, then PBEsol, with the search for lower states, in our DFT code, 18 runs (108 to 109 atoms): 161 to 2,870 s each on 8 vCPUs (AMD EPYC, AMD EPYC 9755, Intel Xeon).", "single points in HSE06, then DD-PBE0, with the search for lower states, in our DFT code, 3 runs (108 atoms): 18 to 23 s each on one H200.", "relaxations of the film with the guest taken out, in r²SCAN at the searches' cutoff, in our DFT code, 4 runs (108 atoms): 382 to 800 s each on 4 vCPUs (AMD EPYC, AMD EPYC 9755, Intel Xeon).", "single points in r²SCAN, with the search for lower states, in our DFT code, 4 runs (108 atoms): 84 to 297 s each on 8 vCPUs (AMD EPYC, AMD EPYC 9755).", "single points in HSE06, then DD-PBE0, with the search for lower states, in our DFT code, 15 runs (109 atoms): 42 to 113 s each on one H100.", "the free atom in r²SCAN, in our DFT code (1 atoms): 367 s on 8 vCPUs (AMD EPYC).", "the free atom in r²SCAN+rVV10, in our DFT code (1 atoms): 169 s on 8 vCPUs (AMD EPYC).", "the free atom in PBEsol, in our DFT code (1 atoms): 37 s on 8 vCPUs (AMD EPYC).", "the free atom in HSE06, in our DFT code (1 atoms): 197 s on 8 vCPUs (AMD EPYC).", "the free atom in DD-PBE0, in our DFT code (1 atoms): 240 s on 8 vCPUs (AMD EPYC).", "the guest's own crystal, relaxed in r²SCAN, in our DFT code (2 atoms): 24 s on 8 vCPUs (AMD EPYC).", "the guest's own crystal, relaxed in r²SCAN+rVV10, in our DFT code (2 atoms): 17 s on 8 vCPUs (AMD EPYC).", "the guest's own crystal, relaxed in PBEsol, in our DFT code (2 atoms): 10 s on 8 vCPUs (AMD EPYC)."]}